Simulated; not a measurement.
{"formula": "FePaOsO6", "space_group": "C2/c", "property": "band gap", "method": {"name": "HSE06, without phonons or spin–orbit coupling", "program": "dft", "known_error": "In our tests on 44 magnetic insulators of 3d metals, HSE06 missed the measured gap, mostly an edge of absorption, by 0.7 eV on average, and was usually too wide."}, "notes": ["The least direct gap is taken within one spin.", "Spin–orbit coupling, which is left out, may narrow this gap, as it does those of UO₃'s forms by 0.4 to 1.0 eV (Wei et al., 2025).", "Without it, HSE06's gaps for four of those are 0.3 to 1.3 eV wider than the measured ones.", "HSE06's band edges were sought on its k-mesh, at points where the ground state's bands lie at or near their edges, and where its own levels pointed to a narrower gap. So a place that symmetry doesn't fix is usually taken from those bands, and is only rough.", "An atomic sphere holds only a third to three quarters of a 4d or 5d ion's spin.", "Coordinates of k are in the reciprocal axes of the conventional cell.", "The remaining notes are on the crystal's structure and ground state.", "Few compounds of Pa have been made, so a missing competing phase is likelier than usual.", "The magnetic orders were compared without spin–orbit coupling, which is strong on Os, and can change which is lowest.", "r²SCAN+U can choose the wrong magnetic order, or give one to a crystal that really has none.", "With a U, an order of the d orbitals can distort a crystal far more than it really does."], "caution": "Some of these results are doubtful; see the notes after them.", "values": {"band_gap_eV": 1.08, "gap_type": "between opposite spins", "valence_top_at": "near k = (0, 0.5, 0)", "conduction_bottom_at": "near k = (0.65, 0, 0.3)", "least_direct_gap_eV": 2.53, "least_direct_gap_at": "near k = (0.29, 1, −0.49)", "band_gap_with_spin_orbit_eV": null, "sizes_of_the_largest_moments_within_atomic_spheres_μB": {"Fe": 3.43, "Os": 1.33, "O": 0.1}}, "structure": {"cell": {"a": 5.489, "b": 9.252, "c": 8.826, "beta": 90.64}, "sites": [["Fe", "4a", 0, 0, 0], ["Pa", "4e", 0, 0.3375, 0.25], ["Os", "4e", 0, 0.6739, 0.25], ["O", "8f", 0.1441, 0.1696, 0.6282], ["O", "8f", 0.1505, 0.4803, 0.6296], ["O", "8f", 0.1952, 0.1699, 0.1313]], "relaxed_in": "r²SCAN+U (U = 2.5 eV on Fe)", "starting_structure": "a calculated one from the Alexandria database"}, "ground_state": {"method": "r²SCAN+U", "program": "dft", "energy_above_hull_meV_per_atom": 156, "band_gap_eV": 0.41, "band_gap_with_spin_orbit_eV": 0.35, "magnetic_order": "ferrimagnetic"}, "notes_on_the_results": {"notes": ["The valence top is in the minority spin, and the conduction bottom in the other.", "HSE06 can hold up moments and open a false gap in a compound of a 4d or 5d metal that is really a metal, as many ruthenates and molybdates are.", "HSE06 with spin–orbit coupling isn't set up here for magnets. The change that the coupling makes in r²SCAN+U would leave a gap of 1.03 eV, but what it does to this partly filled shell there needn't hold in HSE06.", "The remaining notes are on the crystal's structure and ground state.", "The crystal's relaxation began in space group P-31c with 18 atoms in the primitive cell, and didn't keep that symmetry."]}, "run_times": {"this_property": ["HSE06 single point with band energies (18 atoms, 32 k-points, bands at 7 k-points, spin-polarised): 8.9 min on 16 vCPUs (AMD EPYC)."]}}